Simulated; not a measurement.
{"formula": "SbAs3", "space_group": "Pmm2", "property": "plasma frequency and Fermi velocity", "method": {"name": "r²SCAN", "program": "The DFT code and BoltzTraP2 26.3.1", "known_error": "In our tests on 28 metals, its plasma frequencies missed the measured ones by 13% in the median and were mostly too high, most of all in the magnets Fe and FeSn, at 1.7 and 2.6 times the measured."}, "notes": ["The sums over the Fermi surface are at 300 K, without spin–orbit coupling. The plasma frequency is Drude's, unscreened. All electrons are taken to have one mean free path λ, which isn't calculated. Correlations that make electrons heavier are left out."], "caution": "Some of these results are doubtful; see the notes after them.", "values": {"plasma_frequency_eV": 2.23, "rms_fermi_velocity_1e5_m_per_s": 7.22, "resistivity_times_mean_free_path_1e-16_ohm_m2": 78.4, "lowest_plasma_frequency_eV": 1.46, "highest_plasma_frequency_eV": 3.16, "resistivity_times_mean_free_path_along_best_axis_1e-16_ohm_m2": 44.0, "resistivity_times_mean_free_path_along_worst_axis_1e-16_ohm_m2": 142}, "structure": {"cell": {"a": 3.829, "b": 5.694, "c": 4.47}, "sites": [["Sb", "1a", 0, 0, 0], ["As", "1b", 0, 0.5, 0.1276], ["As", "1c", 0.5, 0, 0.5926], ["As", "1d", 0.5, 0.5, 0.4913]], "relaxed_in": "r²SCAN", "starting_structure": "a calculated one from the Alexandria database"}, "ground_state": {"method": "r²SCAN", "program": "dft", "energy_above_hull_meV_per_atom": 50, "magnetic_order": "none"}, "notes_on_the_results": {"notes": ["The plasma frequency is 3.16 eV along b, 1.68 along c and 1.46 along a, with a root mean square of 2.23. On their own k-mesh, these sums have 0.089 states per eV and atom at the Fermi level.", "The resistivity times λ is 44.0 × 10⁻¹⁶ Ω m² along b, 118 along c and 142 along a, with a harmonic mean of 78.4.", "These figures aren't quite converged: between the two densest k-meshes that were used, the lowest, the middle and the highest plasma frequency differ by 0.07, 0.01 and 0.21 eV, and their root mean square by 3%.", "A check of the slopes at some points suggests that the interpolation makes the plasma frequency about 4% too low.", "The remaining notes are on the crystal's structure and ground state.", "Another structure of this formula, one from Alexandria in space group R-3m, whose strongest bonds, judged by their lengths, form layers, lies 33 meV per atom below the crystal."]}, "run_times": {"this_property": ["r²SCAN single point with band energies, 7 runs (4 atoms, 448 k-points): from 20 s (bands at 140 k-points) to 38 s (bands at 320 k-points) on 4 vCPUs (Intel Xeon), summing to 3.4 min.", "r²SCAN single point with band energies, 8 runs (4 atoms, 448 k-points): from 9 s (bands at 864 k-points) to 92 s (bands at 3,293 k-points) on 16 vCPUs, summing to 5.1 min.", "BoltzTraP2, band interpolation and Boltzmann transport, 4 runs (4 atoms): from 11 s (5 bands, 140 irreducible k-points) to 51 s (5 bands, 2,343 irreducible k-points) on 4 vCPUs (AMD EPYC), summing to 85 s.", "BoltzTraP2, band interpolation and Boltzmann transport, 2 runs (4 atoms, 5 bands): 1.7 min (6,300 irreducible k-points) and 14 min (13,170 irreducible k-points) on 32 vCPUs (AMD EPYC).", "Together these used 9.9 vCPU-hours."]}}